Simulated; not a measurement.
{"formula": "AlN", "space_group": "P6_3mc", "property": "a dopant's or impurity's charge states, levels and formation energy", "of": {"defect": "Sc on Al's site"}, "series": ["Guests on Al's site in AlN (P6_3mc)", "Sc on Al's site in different crystals"], "results": {"r²SCAN": {"method": {"name": "r²SCAN supercell at one k-point, searched from several starting structures in PBEsol, corrected for its size, and set against HSE06's band edges, with the energies of the states that are stable or nearly so from a larger supercell of 156 atoms", "program": "VASP 6.6.1 for the supercells and the alignment of the band edges, and our DFT code for the host's permittivities, gap in HSE06 and competing phases, with our own scripts for the search, the relaxations and the size correction", "known_error": "As it's run here, against 16 measured levels of s and p elements on a site (12 in Si or Ge), this method was 0.09 eV off on average, or 7% of the gap (34% at worst), where guessing mid-gap is 31% off. That passed our mark. It gave no value for 2 more. The tests of the method as it's run here weren't blind: the calculation, and our rules for which values count, were refined after results on those cases had been seen, though nothing was fitted to them. Localised holes have come out as much as 0.8 eV too deep, which for Zn in Ga₂O₃ was 108% of the measured depth. Formation energies were checked only for 8 interstitial 3d metals in Si, and were 0.43 eV (16%) from measured ones on average, and mostly too low.", "formation_energies": "They are VASP's, all lowered by 0.12 eV, which is our DFT code's difference from it on single points at a charge of 0, each with its own elements. That is because VASP's PAW files here are lighter."}, "values": {"host_band_gap_in_HSE06_eV": 5.6, "stable_charges": [1, 0], "transition_levels": [{"charges": "+1/0", "rests_on": "the carrier's orbital in the distorted cell without it, which avoids self-interaction", "above_valence_band_eV": 0.14, "below_conduction_band_eV": 5.46, "kind": "hole localised at the defect"}], "formation_energy_with_fermi_level_at_valence_band_top_eV": {"+1": 1.11, "0": 1.25, "-1": 6.99, "-2": 13.35}, "formation_energy_with_fermi_level_in_mid_gap_eV": 1.25, "growth_for_these_energies": {"favours_the_defect": "most", "chemical_potentials_from_elements_at_0_K_eV": {"Sc": -1.31, "Al": -0.21}, "in_equilibrium_with": ["solid ScN from the Materials Project"]}, "unpaired_electrons": {"+1": 1, "0": 0}}, "bader_charges": {"method": "Bader's partition of r²SCAN's density in our DFT code, on VASP's structures and spins, in units of e. They are usually much smaller than formal charges.", "by_the_cell's_charge": {"0": {"guest": 1.88, "atom_that_it_replaces": 2.5, "nearest_neighbours": [{"element": "N", "count": 4, "mean_charge": -2.35, "in_the_perfect_crystal": -2.5}]}}}, "second_code": {"method": "Our DFT code repeated the stable states in r²SCAN as single points on VASP's structures and spins, with its own PAW files and its own energies of the elements. It then searched each for a lower electronic state, with the spin free and the atoms held. The structures, the band edges, any change in a larger supercell and any hydrogen-like estimate are taken from the first calculation, so those aren't checked. For a localised carrier only the closed shell at its structure was repeated, since its energy is taken from that.", "levels_above_valence_band": {"(+1/0)": {"VASP_eV": 0.14, "dft_eV": 0.12, "difference_as_percent_of_the_gap": -0.2}}, "formation_energy_from_the_elements_in_mid_gap": {"VASP_eV": 0.26, "dft_eV": 0.14, "difference_as_percent": -44.6}, "search_by_charge": {"0": "It found no state more than 0.05 eV lower."}}}, "HSE06": {"method": {"name": "HSE06 supercell at one k-point, with the atoms relaxed from where r²SCAN left them after a search in PBEsol, and corrected for its size, with r²SCAN's changes of energy in a larger supercell of 156 atoms", "program": "Our DFT code, after the semilocal runs in VASP 6.6.1, with our own scripts for the search, the relaxations and the size correction", "known_error": "As it's run here, against 18 measured levels of s and p elements on a site (13 in Si or Ge), this method was 0.08 eV off on average, or 9% of the gap (36% at worst), and mostly too high, where guessing mid-gap is 32% off. That passed our mark. The tests of the method as it's run here weren't blind: the calculation, and our rules for which values count, were refined after results on those cases had been seen, though nothing was fitted to them. It usually binds a localised hole less deeply than the study in r²SCAN does."}, "values": {"host_band_gap_eV": 5.6, "stable_charges": [0], "transition_levels": []}}, "DD-RSH-CAM": {"method": {"name": "DD-RSH-CAM supercell at one k-point, with the atoms relaxed from where r²SCAN left them after a search in PBEsol, and corrected for its size, with r²SCAN's changes of energy in a larger supercell of 156 atoms", "program": "Our DFT code, after the semilocal runs in VASP 6.6.1, with our own scripts for the search, the relaxations and the size correction", "known_error": "As it's run here, against 16 measured levels of s and p elements on a site (13 in Si or Ge), this method was 0.10 eV off on average, or 10% of the gap (42% at worst), and mostly too high, where guessing mid-gap is 31% off. That passed our mark. It gave no value for 2 more. The tests of the method as it's run here weren't blind: the calculation, and our rules for which values count, were refined after results on those cases had been seen, though nothing was fitted to them. Localised holes have come out over 1 eV too deep, which for Li in MgO is over 150% of the measured depth."}, "values": {"host_band_gap_eV": 6.4, "stable_charges": [1, 0, -1], "transition_levels": [{"charges": "+1/0", "above_valence_band_eV": 0.35, "below_conduction_band_eV": 6.05}, {"charges": "0/-1", "above_valence_band_eV": 6.37, "below_conduction_band_eV": 0.02}], "capture_of_a_carrier": {"charge_before": 1, "captures": "electron", "zero_phonon_line_eV": 6.05, "relaxation_energy_eV": 0.86, "mean_phonon_energy_meV": 75, "huang_rhys_factor": 11.5, "classical_barrier_to_nonradiative_capture_eV": 7.83, "emission_peak_if_radiative_eV": 5.19, "emission_width_at_300_K_eV": 0.63}}}}, "agreement": "The functionals r²SCAN, HSE06 and DD-RSH-CAM disagree on whether this defect can turn positive (a donor level) or negative (an acceptor level): in r²SCAN it is stable at a charge of +1 and 0; in HSE06 at 0; in DD-RSH-CAM at +1, 0 and −1. A level counts here however deep it is, and needn't dope the crystal. The one level that can be compared is (+1/0): r²SCAN and DD-RSH-CAM put it 3% and 5% of the way up their gaps, and differ by 2% of the gap. These results aren't independent: the hybrids start from r²SCAN's structures and spins, or from each other's, and try no other charge, and r²SCAN takes HSE06's band edges.", "formation_energy_from_the_elements_in_mid_gap": {"about": "The guest comes from its element at 0 K, and any atom that it replaces returns to its own, so no compound limits their chemical potentials. The Fermi level is in the middle of HSE06's gap, and each method has its own lowest charge there. The elements have r²SCAN's structures and magnetic orders in each method, but for weak moments and moves worth under 0.05 eV, and any change that r²SCAN found in a larger supercell is added in each. Unless it's noted otherwise, the r²SCAN and rev-vdW-DF2 values are VASP's, shifted by our DFT code's difference from it on single points in r²SCAN. The HSE06 value comes from the same code and supercells as its levels, with no dispersion forces. The rev-vdW-DF2 value comes from single points in VASP on r²SCAN's structures and spins, at each charge within 0.5 eV of the lowest in r²SCAN. HSE06's and rev-vdW-DF2's formation energies haven't been checked against measurements. HSE06's value rests on elemental Sc, and a hybrid is poorly suited to a metal with partly filled d bands.", "r²SCAN": {"program": "VASP, shifted towards our DFT code", "charge": 0, "energy_eV": 0.14}, "HSE06": {"program": "our DFT code", "charge": 0, "energy_eV": 0.04, "by_charge_with_fermi_level_at_valence_band_top_eV": {"0": 0.04}}, "rev-vdW-DF2": {"program": "VASP, shifted towards our DFT code", "charge": 0, "energy_eV": 0.2}, "agreement": {"on_the_sign": "too near zero to tell", "spread_eV": 0.16, "spread_as_percent_of_the_mean_size": 126}}, "explaining_quantities": {"about": "These are for the first supercell, and the charges that came out stable, except those whose energy is only an estimate. Each functional relaxes from the last one's structure, and stops once it's predicted to gain under 8 meV more (16 in r²SCAN, after its first step), so distances may be a few hundredths of an Å off its own minimum, or still the last one's. One k-point can split bonds that should be equal, by as much as 6% for a soft centre in a narrow gap, and so a splitting of that size doesn't show a real distortion. A guest's move off its site may be false too. Orbitals are Kohn–Sham ones at the supercell's one k-point, which misses the band edges, and count from that functional's own valence-band top with no correction for the cell's charge, so they aren't transition levels. The nearest atoms needn't all be bonded.", "host_band_edges_on_r²SCAN's_structure_with_the_mean_potentials_aligned": {"r²SCAN": {"valence_band_top_eV": 0.0, "conduction_band_bottom_eV": 4.91}, "HSE06": {"valence_band_top_eV": -0.65, "conduction_band_bottom_eV": 4.95}}, "host_static_permittivity_in_r²SCAN_principal_values": [7.8, 7.8, 9.2], "r²SCAN": {"moments_and_shares": "within VASP's atomic spheres", "nearest_atoms_of_the_replaced_atom_Å": {"N": [1.89, 1.89, 1.89, 1.9]}, "by_charge": {"+1": {"nearest_atoms_Å": {"N": [2.02, 2.02, 2.08, 2.12]}, "guest_off_its_site_Å": 0.12, "largest_move_of_a_host_atom_Å": 0.3, "percent_of_the_trapped_carrier_on_the_guest": 17}, "0": {"nearest_atoms_Å": {"N": [2.05, 2.05, 2.05, 2.08]}, "guest_off_its_site_Å": 0.06, "largest_move_of_a_host_atom_Å": 0.18, "the_cell's_moment_μB": 0, "highest_filled_orbital": {"eV": -0.15, "percent_on_the_guest": 2}, "lowest_empty_orbital": {"eV": 5.24, "percent_on_the_guest": 83}}}}, "HSE06": {"moments_and_shares": "Hirshfeld's and Voronoi's, in our DFT code", "nearest_atoms_of_the_replaced_atom_Å": {"N": [1.89, 1.89, 1.89, 1.9]}, "by_charge": {"0": {"nearest_atoms_Å": {"N": [2.02, 2.02, 2.03, 2.07]}, "guest_off_its_site_Å": 0.06, "largest_move_of_a_host_atom_Å": 0.16, "the_cell's_moment_μB": 0, "highest_filled_orbital": {"eV": -0.16, "percent_on_the_guest": 1}, "lowest_empty_orbital": {"eV": 6.26, "percent_on_the_guest": 37}}}}, "DD-RSH-CAM": {"moments_and_shares": "Hirshfeld's and Voronoi's, in our DFT code", "nearest_atoms_of_the_replaced_atom_Å": {"N": [1.89, 1.89, 1.89, 1.9]}, "by_charge": {"+1": {"nearest_atoms_Å": {"N": [2.01, 2.01, 2.06, 2.15]}, "guest_off_its_site_Å": 0.11, "largest_move_of_a_host_atom_Å": 0.32, "the_cell's_moment_μB": 1, "moment_on_the_guest_μB": 0.09, "highest_filled_orbital": {"eV": -0.24, "percent_on_the_guest": 1}, "lowest_empty_orbital": {"eV": 1.97, "percent_on_the_guest": 11}}, "0": {"nearest_atoms_Å": {"N": [2.02, 2.03, 2.03, 2.07]}, "guest_off_its_site_Å": 0.06, "largest_move_of_a_host_atom_Å": 0.16, "the_cell's_moment_μB": 0, "highest_filled_orbital": {"eV": -0.17, "percent_on_the_guest": 1}, "lowest_empty_orbital": {"eV": 7.33, "percent_on_the_guest": 8}}, "-1": {"nearest_atoms_Å": {"N": [2.05, 2.06, 2.12, 2.14]}, "guest_off_its_site_Å": 0.14, "largest_move_of_a_host_atom_Å": 0.25, "the_cell's_moment_μB": 1, "moment_on_the_guest_μB": 0.33, "highest_filled_orbital": {"eV": 4.79, "percent_on_the_guest": 30}, "lowest_empty_orbital": {"eV": 7.37, "percent_on_the_guest": 3}}}}}, "structure": {"host": {"relaxed_in": "r²SCAN", "relaxed_by": "our DFT code", "cell": {"a": 3.107, "c": 4.979}, "sites": [["Al", "2b", "1/3", "2/3", 0], ["N", "2b", "1/3", "2/3", 0.3816]], "starting_structure": "a measured one from the Crystallography Open Database"}, "defect_in_r²SCAN": {"supercell_vectors_Å": [[7.768, 2.691, -4.979], [-1.554, 8.072, -4.979], [7.768, 2.691, 4.979]], "the_16_nearest_atoms_from_the_guest_by_charge_Å": {"+1": [["N", 1.72, -0.94, -0.52], ["N", 0.05, 1.96, -0.52], ["N", 0.03, 0.02, 2.08], ["N", -1.76, -1.02, -0.57], ["N", 0.04, 0.02, -2.9], ["Al", 0.04, 1.86, -2.41], ["Al", 1.64, -0.9, -2.4], ["Al", -1.55, -0.89, -2.5], ["Al", -1.52, 2.76, 0.12], ["Al", 1.63, -2.7, 0.12], ["Al", -1.53, -2.77, 0.14], ["Al", -3.17, 0.05, 0.14], ["Al", -1.52, -0.88, 2.64], ["Al", 1.61, 2.75, 0.11], ["Al", 0.04, 1.82, 2.62], ["Al", 3.19, 0.02, 0.11]], "0": [["N", 0.0, 1.96, -0.58], ["N", -1.7, -0.98, -0.58], ["N", 1.7, -0.98, -0.58], ["N", 0.0, 0.0, 2.08], ["N", 0.0, 0.0, -2.97], ["Al", -1.59, -0.92, -2.45], ["Al", 0.0, 1.83, -2.45], ["Al", 1.59, -0.92, -2.46], ["Al", 1.56, 2.73, 0.06], ["Al", -1.58, -2.72, 0.06], ["Al", 0.0, 1.81, 2.58], ["Al", 1.56, -0.9, 2.58], ["Al", -1.57, -0.9, 2.58], ["Al", 3.15, -0.01, 0.06], ["Al", 1.58, -2.73, 0.06], ["Al", -1.57, 2.74, 0.06]]}}}, "notes": {"on all the methods": ["Charges from +2 to −4 were calculated, in a supercell of 64 atoms whose images lie 9.6 Å apart. There, at one mean-value k-point, away from Γ, VASP relaxed 48 defect structures with PBEsol, and then, with r²SCAN, the best at each charge that the defect held. A relaxation stops, often at its first step in the second functional, once it is predicted to gain under 4 meV more in the first or 8 meV in the second (16 after its first step), and that gain is counted. One that runs out of steps may have up to 50 meV left. The size correction (after Kumagai and Oba) uses a static permittivity of 7.8 to 9.2 by axis. Of the structures in PBEsol, 16 began from random distortions, at charges of 0 and −1. Where PBEsol left other forms near the best there, the lowest few were relaxed in r²SCAN too. That stage found no clearly lower state that is counted.", "An electron that might trap itself beside it wasn't sought.", "Only the nearest neighbours are listed, so longer bonds may be left out.", "Every value leaves out spin–orbit coupling, which in r²SCAN hardly changes the host's gap.", "The host was relaxed with its symmetry kept. On a coarser k-mesh that both codes took, VASP's gap with the supercell's PAW files differs from our DFT code's in HSE06 by −0.013 eV (−0.2%), and in DD-RSH-CAM by −0.056 eV (−0.9%). The conduction-band bottom is set by our DFT code's gap, so depths below it from VASP's cells would change by as much against VASP's own.", "DD-RSH-CAM's share of exact exchange comes from the electronic permittivity in r²SCAN, and wasn't made self-consistent. Fitted to the screening in the random-phase approximation on r²SCAN's bands, its inverse range is 1.43 Å⁻¹.", "The search can still miss a lower structure. In 91 settled defects of a random sample, twelve further random starting structures at each charge that they held lowered the least energy at some Fermi level by over 0.1 eV in 11, in r²SCAN's first supercell. The median of those falls was 0.4 eV (17% of the gap), and the largest 1.9 eV. Counting unstable charges too, 27 of 424 states fell by over 0.1 eV. This record's values include no such further random structures.", "To scale any error here, 0.1 eV is 1.8% of this crystal's gap in HSE06. The tests and other runs of ours that the methods' notes cite mostly used earlier builds of the programs."], "on r²SCAN": ["Aligned by the mean electrostatic potential, HSE06's valence-band top lies 0.65 eV below r²SCAN's, and its conduction-band bottom 0.04 eV above r²SCAN's, whose gap is 4.91 eV with the supercell's settings. Unless it is said below, a deep level stays put while those edges move, so its depth changes by that edge's shift.", "With r²SCAN, VASP also relaxed the states that are stable or nearly so in a larger supercell, of 156 atoms whose images lie 12.3 Å apart, and corrected them likewise. That changed their energies by −0.03 eV at +1 with the hole trapped, 0.00 eV at 0 and −0.01 eV at −1. The results include those changes, while the structures are the first cell's. Any other charge takes the change of the nearest one that was repeated without a trapped carrier. Counting from the valence-band top, the first cell alone gave (+1/0) at 0.11 eV.", "At the level (+1/0) the hole is localised on a single N (one with 3 Al and 1 Sc neighbours). Its energy is taken from the orbital that it empties, in the distorted cell with that orbital filled, since r²SCAN would spread it out, and moves with the valence-band top from r²SCAN to HSE06. No negative state was found to be stable in the gap (though the crossing (0/−1) lies only 0.14 eV inside the conduction band).", "At a charge of 0, it has 4 N at 2.05 to 2.08 Å, where Al had 4 N at 1.89 Å. At a charge of +1 the defect has the localised hole. 47% of its orbital is on one N, with 17% on one Sc and 7% on another N nearby. The first N's 3 bonds to Al, of 1.87 Å, lengthen by 0.05 Å, and its bond to Sc, of 2.05 Å, lengthens by 0.07 Å.", "Where Sc has a partly filled d or f shell, its levels are less sure, since r²SCAN misplaces such a shell.", "These further numbers aren't settled. The distortion that traps the hole costs 0.58 eV, so that its light would peak at 4.88 eV.", "With the Fermi level at the valence-band top, the formation energy is 20.12 eV at a charge of −3 and 27.13 eV at −4. By these runs those charges are never stable, and in a larger cell the defect may not keep them.", "N₂ is taken as no richer than at 1000 K and 1 bar, and all else is at 0 K.", "HSE06 often makes so wide a gap too narrow, by a few tenths of an eV or, in the widest, by over 2 eV, so levels may lie further from one edge or both than is given, and one just inside the true gap may be missed. The edges' error also passes into the formation energies of charged states, and of those with a shallow or localised carrier.", "The chemical potentials rest on energies at 0 K in r²SCAN, by our DFT code, of the elements, the host and any competing phases, each relaxed within its symmetry and searched for lower magnetic states in small cells. Those phases were picked from lists of known and predicted crystals by earlier calculations and learned potentials' estimates, so one may have been missed. Unmeasured cells that seem to be only the host with a little of the guest weren't counted.", "The formation energy depends only on the difference between the two chemical potentials, and other pairs may give the same."], "on HSE06": ["Our DFT code then relaxed the perfect cell and seven of the defect's structures in HSE06, on the same lattice. The perfect cell's atoms hardly moved. The valence-band top and the gap of 5.60 eV are HSE06's by our DFT code for the crystal's own cell, whose atoms were relaxed likewise, but on a k-mesh and with its symmetry kept. That hardly changed the gap.", "At each structure's end our DFT code searched for a lower electronic state, with the net spin free. The atoms were held in that search, so it can miss a state that is lower only once they have moved. For the states that count it found none more than 0.03 eV lower.", "With r²SCAN, VASP also relaxed the states that are stable or nearly so in a larger supercell, of 156 atoms whose images lie 12.3 Å apart, and corrected them likewise. That changed their energies by −0.03 eV at +1, 0.00 eV at 0 and −0.01 eV at −1. HSE06 wasn't run in that cell, and its energies at those charges are given the same changes. Any other charge takes the change of the nearest one that was repeated without a trapped carrier. Where its own hole is spread and not trapped, that state takes the change of the one without it.", "The defect is neutral at every Fermi level, with no level found in the gap. No positive state was found to be stable in the gap (though the crossing (+1/0) lies only 0.26 eV inside the valence band). No negative state was found to be stable in the gap (though the crossing (0/−1) lies only 0.11 eV inside the conduction band).", "Counting from the valence-band top, the study from r²SCAN's energies, in the same gap, has (+1/0) at 0.14 eV. That study's energy at a charge of +1 isn't plain r²SCAN's, whose self-interaction tends to spread a carrier. The trapped hole's energy is taken from its orbital, as calculated in the same structure without that carrier.", "At a charge of 0, it has 4 N at 2.02 to 2.07 Å, where Al had 4 N at 1.89 Å.", "The defect's own relaxation in HSE06 gained 0.01 eV at +2, 0.01 eV at +1, 0.01 eV at 0, 0.02 eV at −1, 0.02 eV at −2, 0.02 eV at −3 and 0.01 eV at −4.", "Where Sc has a partly filled d or f shell, its levels are less sure, since its starting structures and spins come from semilocal functionals, and a hybrid too can misplace such a shell.", "HSE06 often makes so wide a gap too narrow, by a few tenths of an eV or, in the widest, by over 2 eV, so levels may lie further from one edge or both than is given, and one just inside the true gap may be missed."], "on DD-RSH-CAM": ["Our DFT code then relaxed the perfect cell and eight of the defect's structures in DD-RSH-CAM, on the same lattice. The perfect cell's atoms hardly moved. The valence-band top and the gap of 6.40 eV are DD-RSH-CAM's by our DFT code for the crystal's own cell, whose atoms were relaxed likewise, but on a k-mesh and with its symmetry kept. That hardly changed the gap. DD-RSH-CAM's share of exact exchange falls from 100% at short range to 24% at long range, which is the inverse of the crystal's electronic permittivity, and is half way between at 0.3 Å.", "At each structure's end our DFT code searched for a lower electronic state, with the net spin free. The atoms were held in that search, so it can miss a state that is lower only once they have moved. For the states that count it found none more than 0.03 eV lower.", "With r²SCAN, VASP also relaxed the states that are stable or nearly so in a larger supercell, of 156 atoms whose images lie 12.3 Å apart, and corrected them likewise. That changed their energies by −0.03 eV at +1, 0.00 eV at 0 and −0.01 eV at −1. DD-RSH-CAM wasn't run in that cell, and its energies at those charges are given the same changes. Any other charge takes the change of the nearest one that was repeated without a trapped carrier. Where its own hole is spread and not trapped, that state takes the change of the one without it.", "As the Fermi level rises through the gap, the defect's charge goes from +1 to 0, then −1. (+1/0) lies 0.35 eV above the valence-band top and 6.05 eV below the conduction-band bottom. (0/−1) lies 6.37 eV above the valence-band top and 0.02 eV below the conduction-band bottom.", "Counting from the valence-band top, the study from r²SCAN's energies, in HSE06's gap of 5.6 eV, has (+1/0) at 0.14 eV. That puts (+1/0) 5.46 eV below HSE06's conduction-band bottom. That study's energy at a charge of +1 isn't plain r²SCAN's, whose self-interaction tends to spread a carrier. The trapped hole's energy is taken from its orbital, as calculated in the same structure without that carrier.", "At a charge of 0, it has 4 N at 2.02 to 2.07 Å, where Al had 4 N at 1.89 Å. At a charge of +1, with one unpaired electron and 65% of the atoms' spin on one N, it has 4 N at 2.01 to 2.15 Å, where Al had 4 N at 1.89 Å. At a charge of −1, with one unpaired electron and 33% of the atoms' spin on one Sc, it has 4 N at 2.05 to 2.14 Å, where Al had 4 N at 1.89 Å.", "The defect's own relaxation in DD-RSH-CAM gained 0.02 eV at +2, 0.04 eV at +1, 0.01 eV at 0, 0.02 eV at −1, 0.02 eV at −2, 0.02 eV at −3 and 0.02 eV at −4.", "At a charge of +1 the defect can capture an electron from the conduction-band bottom, which frees 6.05 eV. The atoms then move, by 1.3 amu^½ Å in mass-weighted distance, and give 0.86 eV to phonons, so the emission peaks at 5.19 eV. Of that relaxation, 0.24 eV is the correction for the cell's size, mostly for the ions' polarisation beyond it. The motion and its forces are only those within the cell. By the forces that set off that motion, the phonons' mean energy is 75 meV, and so the Huang–Rhys factor is 11. That makes the band 0.60 eV wide at half its height in the cold, and 0.63 eV at 300 K. The two states' parabolas cross 7.8 eV up, which is the classical barrier to capture without light. Any error in DD-RSH-CAM's gap passes into these energies. Stiff modes rule the phonons' mean energy, so the Huang–Rhys factor is a lower bound. This hybrid's light, as it's calculated here, wasn't checked against measurement.", "Where Sc has a partly filled d or f shell, its levels are less sure, since its starting structures and spins come from semilocal functionals, and a hybrid too can misplace such a shell.", "The level (0/−1) lies so near the conduction-band bottom that the charge −1 may not be stable.", "The search can miss holes that are trapped on separate anions, and the hybrid was given a further start for them only where its notes say so, on one choice of atoms. So a state with several holes may lie lower than any here, by some tenths of an eV or more, which would move or add levels on the valence band's side."]}, "run_times": ["HSE06 single point, with a search for lower states, in our DFT code (64 atoms): 76 s on 8 vCPUs (AMD EPYC).", "HSE06 relaxation, with a search for lower states, in our DFT code (64 atoms): 37 s on 8 vCPUs (AMD EPYC).", "HSE06 band edges of the host in our DFT code, 2 runs (4 atoms): 5 to 7 s each on 16 vCPUs (AMD EPYC, Intel Xeon).", "HSE06 relaxation of the host's own cell in our DFT code (4 atoms): 16 s on 8 vCPUs (Intel Xeon).", "HSE06 relaxation, with a search for lower states, in our DFT code, 7 runs (64 atoms): 11 to 19 s each on one H200.", "DD-RSH-CAM single point, with a search for lower states, in our DFT code (64 atoms): 127 s on 8 vCPUs (AMD EPYC).", "DD-RSH-CAM relaxation, with a search for lower states, in our DFT code (64 atoms): 60 s on 8 vCPUs (AMD EPYC).", "DD-RSH-CAM band edges of the host in our DFT code (4 atoms): 6 s on 16 vCPUs (AMD EPYC).", "DD-RSH-CAM relaxation of the host's own cell in our DFT code (4 atoms): 20 s on 8 vCPUs (Intel Xeon).", "DD-RSH-CAM relaxation, with a search for lower states, in our DFT code, 8 runs (64 atoms): 20 to 36 s each on one H200.", "DD-RSH-CAM single point, with a search for lower states, in our DFT code (64 atoms): 10 s on one H200.", "HSE06 single point of a reference in our DFT code, 2 runs (1 to 2 atoms): 12 to 32 s each on 8 vCPUs (AMD EPYC).", "r²SCAN single point, with a search for lower states, in our DFT code, 3 runs (64 atoms): 21 to 32 s each on 8 vCPUs (AMD EPYC).", "r²SCAN single point of a reference in our DFT code, 2 runs (1 to 2 atoms): 3 to 8 s each on 8 vCPUs (AMD EPYC)."]}